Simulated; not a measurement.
{"formula": "TlHCO2", "space_group": "Pnna", "property": "point defect", "of": {"defect": "O vacancy"}, "method": {"name": "DD-RSH-CAM supercell at one k-point, with the atoms held where r²SCAN left them after a search in PBEsol, and corrected for its size", "program": "VASP 6.6.1, with our DFT code for the band gap and the permittivities, and pydefect 0.10.1 for the correction", "known_error": "Seven anion vacancies' levels were 0.2 eV from measured ones on average."}, "notes": ["Charges from +2 to −2 were calculated, in a supercell of 80 atoms whose images lie 11.6 Å apart. There, at one mean-value k-point, away from Γ, VASP relaxed twelve defect structures with PBEsol, and then, with r²SCAN, the best at each charge that the defect held. A relaxation stops, often at its first step in the second functional, once it is predicted to gain under 4 meV more in the first or 8 meV in the second, and that gain is counted. One that runs out of steps may have up to 50 meV left. The size correction (after Kumagai and Oba) uses a static permittivity of 7 to 23 by axis. Of two sites it is on the one that is lowest at a charge of +2, by 0.01 eV in PBEsol. Its other charges were started only there, and on another site its levels may differ.", "Only the nearest neighbours are listed, so longer bonds may be left out.", "The remaining notes are on the crystal's structure and ground state.", "The gap in r²SCAN is typically 20 to 30% too narrow, by our tests.", "With spin–orbit coupling a gap in r²SCAN is usually too narrow, so it needn't be nearer the real one than the gap without."], "caution": "Some of these results are doubtful; see the notes after them.", "structure": {"cell": {"a": 6.759, "b": 7.926, "c": 5.814}, "sites": [["Tl", "4c", 0.25, 0, 0.2364], ["H", "4d", 0.6659, 0.25, 0.25], ["C", "4d", 0.8296, 0.25, 0.25], ["O", "8e", 0.0842, 0.6702, 0.592]], "relaxed_in": "r²SCAN", "starting_structure": "a calculated one from the Materials Project"}, "values": {"host_band_gap_eV": 5.82, "stable_charges": [2, 0, -1, -2], "transition_levels": [{"charges": "+2/0", "above_valence_band_eV": 3.17, "below_conduction_band_eV": 2.65}, {"charges": "0/-1", "above_valence_band_eV": 4.74, "below_conduction_band_eV": 1.08}, {"charges": "-1/-2", "above_valence_band_eV": 5.09, "below_conduction_band_eV": 0.73}]}, "ground_state": {"method": "r²SCAN", "program": "our DFT code", "energy_above_hull_meV_per_atom": 106, "magnetic_order": "none"}, "notes_on_the_results": {"notes": ["VASP then ran DD-RSH-CAM on five of the defect's structures and on the perfect cell, with the atoms held. Those are the states that were stable in r²SCAN or might become so, and the hybrid hasn't tested any other charge. The valence-band top is the perfect cell's highest level, moved by r²SCAN's step from its k-point to the true top, and the gap of 5.8 eV is DD-RSH-CAM's by our DFT code. These values leave out spin–orbit coupling, which narrows the ground state's gap by 0.26 eV. DD-RSH-CAM's share of exact exchange falls from 100% at short range to 30% at long range, which is the inverse of the crystal's electronic permittivity, and is half way between at 0.4 Å.", "As the Fermi level rises through the gap, the defect's charge goes from +2 to 0, then −1, then −2. (+2/0) lies 3.17 eV above the valence-band top and 2.65 eV below the conduction-band bottom. It takes more than one electron at once (negative U), and there the charge +1 lies 0.22 eV higher. (0/−1) lies 4.74 eV above the valence-band top and 1.08 eV below the conduction-band bottom. (−1/−2) lies 5.09 eV above the valence-band top and 0.73 eV below the conduction-band bottom.", "Counting from the valence-band top, the study from r²SCAN's energies, in HSE06's gap of 4.4 eV, has (+2/0) at 1.92 eV; (0/−1) at 3.42 eV; (−1/−2) at 3.88 eV. That puts (+2/0) 2.49 eV, (0/−1) 0.99 eV and (−1/−2) 0.53 eV below HSE06's conduction-band bottom.", "At a charge of +2, one H atom nearby moves 2.0 Å, and then has 1 O at 0.99 Å. At a charge of 0, its nearest C (at first 1.26 Å away) moves about 0.15 Å inwards. At a charge of −1, with one unpaired electron and 76% of the atoms' spin on one C and one O, its nearest C (at first 1.26 Å away) moves about 0.4 Å inwards. At a charge of −2, one Tl atom nearby moves 1.0 Å towards the site, and then has 1 C at 2.57 Å, 2 O at 2.65 to 2.80 Å, 2 H at 3.22 to 3.24 Å and 1 Tl at 3.35 Å, while 2 other Tl atoms move 0.6 to 0.7 Å towards the site.", "At a charge of +1, DD-RSH-CAM leaves a force of 1.7 eV/Å, net of any in the perfect cell, on an atom of a localised state that misses being stable by 0.22 eV, so that state might gain up to some tenths of an eV by relaxing.", "In the study in r²SCAN, the last electron at a charge of −2 is bound hardly more deeply, if at all, than one that traps itself in the perfect crystal, which gains 0.49 eV with its self-interaction avoided. So it may belong or pass to the host, and that charge may not be stable. In our tests on nine oxides of Zn, Cd or main-group metals, DD-RSH-CAM's gap was always wider than the measured one, by 0.7 eV on average. So this gap may be too wide, and levels may lie nearer one edge or both than is given.", "The remaining notes are on the crystal's structure and ground state.", "The crystal's relaxation began in space group Pna2_1 with 20 atoms in the primitive cell, and ended within 0.03 Å of the higher symmetry of space group Pnna."]}, "run_times": {"this_property": ["Our DFT code, r²SCAN DFPT permittivity and Born charges with their ground state (20 atoms, 36 k-points, further k-points of its own for the field's response): 21 s on 16 vCPUs (AMD EPYC).", "Our DFT code, RPA@r²SCAN dielectric matrix at one q-point with its ground state (20 atoms, 2 k-points, 1,299 empty bands, 150 eV screening cutoff): 38 s on 16 vCPUs (Intel Xeon).", "Our DFT code, DD-RSH-CAM single point (20 atoms, 24 k-points): 68 s on 16 vCPUs (Intel Xeon).", "Our DFT code, r²SCAN single point, 2 runs (20 atoms): 9 s (36 k-points) and 17 s (120 k-points) on 4 vCPUs (AMD EPYC).", "Our DFT code, HSE06 single point (20 atoms, 24 k-points): 33 s on 16 vCPUs (AMD EPYC).", "Our DFT code, r²SCAN single point with band energies (20 atoms, 64 k-points, bands at 4 k-points): 13 s on 4 vCPUs (AMD EPYC).", "Our DFT code, r²SCAN DFPT Γ-point phonons, permittivity and Born charges with their ground state (20 atoms, 36 k-points, further k-points of its own for the field's response): 43 s on 16 vCPUs (AMD EPYC).", "pydefect, finite-size charge corrections, 17 runs: 2 to 4 s each on 4 vCPUs, summing to 39 s.", "Its runs, timed or not, include those on the perfect crystal, and the semilocal search for the defect's structures."]}}